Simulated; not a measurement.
{"formula": "LiNbO3", "space_group": "R3c", "property": "the elastic constants, and the bulk, shear and Young's moduli, in a hybrid", "method": {"name": "small strains in a hybrid, starting from the crystal as relaxed in B3LYP", "program": "dft", "run_in": "B3LYP", "as_run": ["The DFT code strained the relaxed crystal in B3LYP. Its stresses are corrected for a coarse k-mesh by runs of r²SCAN."], "in_general": "The crystal is strained slightly along each independent direction, in the hybrid that relaxed it and its own magnetic order. Each cell's atoms are relaxed on a coarse k-mesh, and r²SCAN's change of stress on a fine one corrects for that, except in a magnetic or correlated insulator, or where a strain nearly closes r²SCAN's gap. The moduli are Hill's means at 0 K. The DFT code relaxes the crystal and each strained cell's atoms, and gives the stresses. Our own scripts combine them and fit the constants."}, "notes": ["The DFT code strained the relaxed crystal in B3LYP. Its stresses are corrected for a coarse k-mesh by runs of r²SCAN."], "values": {"bulk_modulus_in_GPa": 110, "shear_modulus_in_GPa": 62, "Young's_modulus_in_GPa": 157}, "structure": {"cell": {"a": 5.173, "c": 13.986}, "sites": [["Li", "6a", 0, 0, 0], ["Nb", "6a", 0, 0, 0.2199], ["O", "18b", 0.0472, 0.3413, 0.283]], "relaxed_in": "B3LYP", "starting_structure": "a measured one from the Crystallography Open Database"}, "notes_on_the_results": {"notes": ["Elastic constants in GPa (atoms relaxed under strains of about 1%, x along a and y in the plane of a and b): C₁₁ = 195, C₁₂ = 60.3, C₁₃ = 61.8, C₃₃ = 234, C₄₄ = 52.7, C₁₄ = 12.5.", "A polycrystal, by Hill's mean: bulk modulus 110 GPa, shear modulus 62.0 GPa, Young's modulus 157 GPa, Poisson's ratio 0.26.", "Held at the hybrid's lattice and not its own, and with its atoms relaxed, r²SCAN gives a bulk modulus of 103 GPa and a shear modulus of 61.0 GPa."]}, "run_times": {"this_calculation": ["r²SCAN relaxation in a fixed cell for the elastic constants (10 atoms, 196 k-points, 6 steps): 30 s on 4 vCPUs (AMD EPYC).", "r²SCAN relaxation in a fixed cell for the elastic constants, 4 runs (10 atoms, 196 k-points, 8 steps): 21 to 43 s each on 16 vCPUs, summing to 2.3 min.", "B3LYP relaxation in a fixed cell for the elastic constants, 4 runs (10 atoms, 3×3×3 k-mesh): from 43 s to 51 s (both of those: 6 steps) on 16 vCPUs, summing to 3.1 min.", "r²SCAN single point for the elastic constants, 8 runs (10 atoms): from 8 s (3×3×3 k-mesh) to 18 s (196 k-points) on 4 vCPUs (AMD EPYC), summing to 99 s.", "Together these used 96 vCPU-minutes."]}}